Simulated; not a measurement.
{"formula": "Fe(IO3)3", "space_group": "P6_3", "property": "spontaneous polarisation and its reversal", "method": {"name": "r²SCAN, with a search for a non-polar structure from which the Berry phase could be followed, at 0 K", "program": "The DFT code, with our own scripts for that search", "known_error": "The error of these figures isn't known, since our tests against measurement counted no such run."}, "notes": ["Of six far references that were found, DFT was given only the two that a learned potential, PET-OMat, chose after relaxing each itself. No value here is the potential's.", "References were sought only in the crystal's primitive cell. An antipolar order that needs a larger cell wasn't tried, and could lie far lower, even below the crystal.", "The values leave out spin–orbit coupling.", "The remaining notes are on the crystal's structure and ground state.", "r²SCAN can choose the wrong magnetic order, or give one to a crystal that really has none."], "caution": "Some of these results are doubtful; see the notes after them.", "values": {"spontaneous_polarisation_μC_per_cm2": null, "switching_barrier_upper_bound_meV_per_atom": null, "polar_well_depth_upper_bound_meV_per_atom": null, "ideal_switching_field_upper_bound_MV_per_cm": null}, "structure": {"cell": {"a": 9.277, "c": 5.251}, "sites": [["Fe", "2b", "1/3", "2/3", 0], ["I", "6c", 0.0216, 0.3363, 0.3621], ["O", "6c", 0.0503, 0.2229, 0.1112], ["O", "6c", 0.1273, 0.5466, 0.2169], ["O", "6c", 0.1885, 0.7115, 0.7705]], "relaxed_in": "r²SCAN", "starting_structure": "a calculated one from the Materials Project"}, "ground_state": {"method": "r²SCAN", "program": "dft", "energy_above_hull_meV_per_atom": 0, "magnetic_order": "antiferromagnetic"}, "notes_on_the_results": {"notes": ["No polarisation or barrier is given. The reference is a non-polar structure halfway to the reversed crystal, but it came out with no gap, or one under 0.15 eV, which in a magnet may be a failing of the calculation. Each atom is taken straight to a nearby place of its kind in the reversed copy, so routes on which a group turns far, and most on which layers slide, aren't tried.", "Relaxed with its symmetry held, the reference has space group P6_322, and came out 433 meV per atom above the crystal.", "With its own axes and origin, it has a = 9.509 Å and c = 5.54 Å, with Fe at 2c (1/3, 2/3, 0.25), I at 6g (0.7014, 0, 0), O at 6h (0.1152, 0.2304, 0.25) and O at 12i (0.1604, 0.5139, 0.4703).", "The reference lies so high that it says little of how firmly the crystal is polar, and no depth is given for the polar well.", "The search went on to far references, which take a large shear, or a shift of over 1.2 Å for some atom or 0.56 Å as a root mean square. Their paths' values are printed only for comparison, since a real crystal may well not switch by so long a route.", "A far one, in space group P6_3/m, lies 103 meV per atom above the crystal. Its unrelaxed path's barrier is 538 meV per atom, and it carries 182 μC/cm².", "A far one, in space group P6_322, lies 377 meV per atom above the crystal. It gives no polarisation, since it came out with no gap, or one under 0.15 eV, which in a magnet may be a failing of the calculation.", "The remaining notes are on the crystal's structure and ground state.", "Without a U, the gap in r²SCAN of a compound with moments on an open d shell can be several times too narrow."]}, "run_times": {"this_property": ["r²SCAN relaxation, 6 runs (26 atoms, spin-polarised): from 11 s (112 k-points, 2 steps) to 2.5 min (45 k-points, 13 steps) on 16 vCPUs, summing to 5.4 min.", "r²SCAN single point, 2 runs (26 atoms, spin-polarised): 32 s (243 k-points) and 89 s (297 k-points) on 16 vCPUs.", "The learned potential PET-OMat, screening of polarisation-switching paths (26 atoms, 6 paths): 49 s on 4 vCPUs (Intel Xeon).", "r²SCAN single point with band energies, 2 runs (26 atoms, 112 k-points, spin-polarised): 58 s (bands at 38 k-points) and 61 s (bands at 55 k-points) on 16 vCPUs (Intel Xeon).", "r²SCAN single point with Berry-phase polarisation (26 atoms, 45 k-points, spin-polarised): 36 s on 4 vCPUs (Intel Xeon).", "r²SCAN single point with Berry-phase polarisation, 19 runs (26 atoms, 45 k-points, spin-polarised): 9 to 38 s each on 16 vCPUs, summing to 7.0 min.", "Together these used 4.5 vCPU-hours."]}}